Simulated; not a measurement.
{"formula": "Cs4FeO4", "space_group": "P2_1/c", "property": "band gap and magnetic moments under pressure", "method": {"name": "r²SCAN+U (U = 2.5 eV on Fe), from cells of slightly less and more volume with the shape and atoms relaxed, at 0 K", "program": "dft", "known_error": "In our tests of r²SCAN on nine mostly stiff crystals without moments, the gap's dE/d ln V was on average 1.0 eV from the measured one and its dE/dP 7 meV per GPa, though a soft crystal's error per GPa can be many times that, and those tests say nothing of a magnet's slopes."}, "notes": ["The remaining notes are on the crystal's structure and ground state.", "In our tests on oxides, the gap in r²SCAN with a U missed measured ones by 0.5 eV on average, and was about as often too wide as too narrow.", "r²SCAN+U can choose the wrong magnetic order, or give one to a crystal that really has none."], "caution": "Some of these results are doubtful; see the notes after them.", "structure": {"cell": {"a": 10.859, "b": 6.93, "c": 11.625, "beta": 98.94}, "sites": [["Cs", "4e", 0.0641, 0.0799, 0.3259], ["Cs", "4e", 0.1613, 0.619, 0.5075], ["Cs", "4e", 0.3905, 0.7087, 0.7866], ["Cs", "4e", 0.4071, 0.2353, 0.9317], ["Fe", "4e", 0.2408, 0.1309, 0.6465], ["O", "4e", 0.0936, 0.2246, 0.5785], ["O", "4e", 0.1984, 0.5012, 0.2696], ["O", "4e", 0.3363, 0.1524, 0.1648], ["O", "4e", 0.3395, 0.5368, 0.0808]], "relaxed_in": "r²SCAN+U (U = 2.5 eV on Fe)", "starting_structure": "a calculated one from the Materials Project"}, "values": {"gap_slope_with_pressure_meV_per_GPa": 39.1, "gap_slope_with_log_volume_eV": -0.87, "least_direct_gap_slope_with_log_volume_eV": -0.89, "log_moment_slope_with_log_volume": 0.06, "hydrostatic_bulk_modulus_GPa": 22.2}, "ground_state": {"method": "r²SCAN+U", "program": "dft", "energy_above_hull_meV_per_atom": 0, "band_gap_eV": 1.11, "magnetic_order": "antiferromagnetic", "kind_of_order_is_decided_in_this_method": false}, "notes_on_the_results": {"notes": ["With 2% less and more volume (steps of 0.02 in ln V), and the shape and atoms relaxed, in the same magnetic order, the pressure changes by +0.48 and −0.41 GPa, which is a bulk modulus of 22.2 GPa. Each 1% of volume changes a by 0.25%, b by 0.38% and c by 0.45%, and the angles too.", "The r²SCAN+U gap changes by +17 meV when squeezed and by −17 meV when stretched, so dE/d ln V is −0.87 eV and dE/dP is 39.1 meV per GPa.", "The gap stays direct, so the least direct gap has nearly the same slope.", "The integral of the spin density's size, which is 0.48 μB per atom, changes by −0.12% when squeezed and by +0.12% when stretched, so d ln m/d ln V is 0.06.", "A slope of under 1 eV in the volume is within the method's error, so even its sign is unsure.", "The remaining notes are on the crystal's structure and ground state.", "The magnetic order is undecided, since the lowest states are too close to rank with confidence."]}, "run_times": {"this_property": ["r²SCAN+U relaxation in a fixed cell, 9 runs (36 atoms, 48 k-points, spin-polarised): from 3.0 min (2 steps) to 7.9 min (5 steps) on 16 vCPUs (Intel Xeon), summing to 42 min.", "r²SCAN+U single point with band energies, 3 runs (36 atoms, 48 k-points, bands at 22 k-points, spin-polarised): 78 s to 2.7 min each on 16 vCPUs (Intel Xeon), summing to 6.7 min.", "Together these used 13 vCPU-hours."]}}